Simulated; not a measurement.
{"formula": "Li2Pu2Br7", "space_group": "P-1", "property": "relaxed structure and formation energy", "method": {"name": "r²SCAN+rVV10", "program": "dft", "known_error": "On compounds of Pa to Cm in our tests, with or without rVV10, it missed over 50 measured formation enthalpies by 0.07 to 0.08 eV per atom and 147 volumes by 2.2% on average."}, "notes": ["The values with spin–orbit coupling rest on a further run, with no atom moved and the spins started along c. All the others leave it out. With Pa to Cm we haven't tested the coupling's effect on the formation energy against measurement, and it can differ much between functionals and between programs.", "The hull is built from a list of measured and predicted phases of these elements, in the same method. Most of those were relaxed by a learned potential and then loosely by DFT, which in a few left the potential's cell as it was.", "In our tests the cohesive energies of Th to Cm missed by up to 1 eV per atom.", "The density takes Pu's mass number as 244.", "A label such as Br1 counts that element's sites, in the structure's order.", "The formation energy is relative to bcc Li, distorted δ-Pu (not its usual form, antiferromagnetic in r²SCAN+rVV10, unlike the real metal) and solid Br₂.", "Our list of phases has no other structure of this formula, so none was compared.", "A partly filled 5f shell has several states in r²SCAN, and a calculation can end in one that is up to 0.1 eV per atom above the lowest, with another gap and another ranking of the magnetic orders. An order of the 5f electrons can distort a crystal far more here than it really does: in our tests it strained a cubic one by 3.5%. In our tests, r²SCAN put plutonium's dihalides, Pu₂Cl₅ and Pu₂Br₅ 50 to 150 meV per atom below mixtures of the metal and the trihalide. That is doubtful, since a study of the phase diagram of Pu and PuCl₃ found no lower chloride (Los Alamos report LADC-5728).", "The moments on plutonium are the spins alone, without the orbital moment, which opposes the spin and is usually as large or larger. The real moments on plutonium, and their order, may be quite different, or they may vanish. With five 5f electrons plutonium's real moment is about 1 μB at most, and with six it is zero, so a larger spin here doesn't mean a larger real moment.", "Plutonium has no stable isotope, so this crystal is radioactive.", "r²SCAN+rVV10 can choose the wrong magnetic order, or give one to a crystal that really has none."], "caution": "Some of these results are doubtful; see the notes after them.", "values": {"formation_energy_eV_per_atom": -1.724, "energy_above_hull_meV_per_atom": 139, "cohesive_energy_eV_per_atom": 3.64, "band_gap_eV": 0.3, "gap_is_direct": false, "least_direct_gap_eV": 0.32, "density_g_per_cm3": 3.61, "volume_Å3_per_atom": 44.39, "magnetic_order": "ferromagnetic", "kind_of_order_is_decided_in_this_method": false, "net_moment_μB_per_formula_unit": 11.0, "formation_energy_with_spin_orbit_eV_per_atom": -1.682, "band_gap_with_spin_orbit_eV": 0.3, "dimensions_of_bonding": 3, "is_polar": false, "nearest_neighbours_Å": {"Li–Br": 2.32, "Pu–Br": 2.91}, "neighbours": {"Li": "4 Br (1 at 2.32, 1 at 2.63 and 2 at 2.64 Å) [LiBr₄ tetrahedron, uneven bonds, angles 95 to 128°]", "Pu": "6 Br at 2.91 to 2.96 Å [PuBr₆ octahedron, angles 83 to 100°]", "Br1": "2 Li at 2.32 Å (180° apart)", "Br2": "1 Li at 2.63 Å and 2 Pu at 2.91 and 2.92 Å", "Br3": "1 Li at 2.64 Å and 2 Pu at 2.92 and 2.96 Å", "Br4": "1 Li at 2.64 Å and 2 Pu at 2.94 and 2.96 Å"}, "shortest_distances_of_other_pairs_Å": {"Li–Pu": 3.95}, "lowest_mixture_of_other_formulas": [{"formula": "Pu2Br5", "space_group": "P2_1/m", "share_of_atoms": 0.636, "formation_energy_eV_per_atom": -1.935, "structure_is_by_analogy": true}, {"formula": "LiBr", "space_group": "Fm-3m", "share_of_atoms": 0.364, "formation_energy_eV_per_atom": -1.736, "structure_is_from": "the Materials Project"}], "energy_above_that_mixture_meV_per_atom": 139}, "structure": {"cell": {"a": 7.294, "b": 7.402, "c": 10.837, "alpha": 100.08, "beta": 97.1, "gamma": 119.1}, "sites": [["Li", "2i", 0.1747, 0.1559, 0.2172], ["Pu", "2i", 0.3285, 0.6696, 0.4977], ["Br", "1a", 0, 0, 0], ["Br", "2i", 0.0521, 0.7488, 0.6424], ["Br", "2i", 0.2904, 0.9282, 0.3328], ["Br", "2i", 0.4592, 0.4745, 0.6775]], "relaxed_in": "r²SCAN+rVV10", "before_relaxation": {"source": "a calculated one from the Alexandria database", "space_group": "C2/m", "cell": {"a": 7.707, "b": 12.784, "c": 10.525, "beta": 103.81}, "sites": [["Li", "4i", 0.1829, 0, 0.7137], ["Pu", "4g", 0, 0.3293, 0], ["Br", "2c", 0, 0, 0.5], ["Br", "4i", 0.4677, 0, 0.1821], ["Br", "8j", 0.13, 0.1736, 0.8418]]}}, "notes_on_the_results": {"notes": ["DFT reaches this structure both by itself and after a learned potential has taken the relaxation's first steps. No distortion of lower symmetry was looked for, except any that an order of spins or orbitals brings, so the crystal may be unstable against one.", "The crystal's relaxation began in space group C2/m with 11 atoms in the primitive cell, and didn't keep that symmetry.", "Through its 4 Br, Li shares edges with 2 Pu, and corners with 1 Li (Li–Br–Li 180°) and 2 Pu. Through its 6 Br, Pu shares edges with 2 Li and 3 Pu, and corners with 2 Li.", "The magnetic order is undecided, since an order that lay near or below parallel spins in rougher runs has no final run on this structure.", "The band gap is indirect, from the zone-boundary point k = (0.5, 0, −0.5) to the zone-boundary point k = (0.5, −0.5, 0). Both edges of the gap belong to the majority spin. The least direct gap within one spin lies at the zone-boundary point k = (0.5, 0, −0.5). r²SCAN puts the filled 5f levels of plutonium too high and the empty ones too low, so the real gap may be much wider than r²SCAN's, as it was by 1.5 to 2 eV in our tests of three dioxides. Here k is in the reciprocal axes of the conventional cell.", "Spin–orbit coupling changes the gap by at most a third, and on average narrows the direct gaps by under a third of the least one, so the bands are taken not to be inverted by it.", "A run with spin–orbit coupling can settle in several states, so it was started both afresh and from the saved density of a run without the coupling. The start from the density gives the values with the coupling, since it ended 22 meV per Pu atom below the fresh start, which had a gap of 0.22 eV. These starts can't rule out a still lower state. Each run that read the density was on the DFT code, and its time includes a repeat of the run that saved it."]}, "run_times": {"relaxation_and_ground_state": ["The learned potential PET-OMat, first guess at the structure, which DFT may not use (11 atoms): 13 s on 4 vCPUs (AMD EPYC).", "r²SCAN+rVV10 single point, 2 runs (11 atoms, 18 k-points, spin-polarised): 76 to 89 s each on 4 vCPUs (AMD EPYC).", "r²SCAN+rVV10 single point, 26 runs (spin-polarised): from 20 s (11 atoms, 63 k-points, light settings) to 6.0 min (11 atoms, 75 k-points) on 16 vCPUs, summing to 45 min.", "r²SCAN+rVV10 relaxation, 15 runs (spin-polarised): from 45 s (11 atoms, 18 k-points, 4 steps) to 29 min (22 atoms, 24 k-points, 31 steps) on 16 vCPUs, summing to 2.4 h.", "r²SCAN+rVV10 relaxation, unconverged (22 atoms, 24 k-points, spin-polarised, 30 steps): 29 min on 16 vCPUs (AMD EPYC).", "r²SCAN+rVV10 single point with band energies, 3 runs (11 atoms, spin-polarised): from 2.6 min (24 k-points, bands at 15 k-points) to 5.5 min (75 k-points, bands at 193 k-points) on 16 vCPUs (Intel Xeon), summing to 13 min.", "r²SCAN+rVV10+SOC single point with band energies, 2 runs (11 atoms, 24 k-points): 5.3 min (bands at 15 k-points) and 14 min (with a search for the band edges over many further k-points) on 16 vCPUs (Intel Xeon).", "r²SCAN+rVV10+SOC single point with band energies, 2 runs (11 atoms, 24 k-points): 37 min (bands at 15 k-points) and 97 min (with a search for the band edges over many further k-points) on 4 vCPUs (Intel Xeon).", "Together these used 75 vCPU-hours."]}}